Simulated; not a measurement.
{"formula": "Sr5(BO3)3Br", "space_group": "C222_1", "property": "band gap", "method": {"name": "HSE06, without phonons or spin–orbit coupling, but for the values that name the coupling", "program": "dft"}, "notes": ["Coordinates of k are in the reciprocal axes of the conventional cell."], "values": {"band_gap_eV": 5.63, "gap_type": "indirect", "valence_top_at": "zone-boundary point k = (0.5, 0.5, 0)", "conduction_bottom_at": "Γ", "least_direct_gap_eV": 5.75, "least_direct_gap_at": "Γ", "band_gap_with_spin_orbit_eV": 5.63}, "structure": {"cell": {"a": 10.052, "b": 14.142, "c": 7.584}, "sites": [["Sr", "4a", 0.2423, 0, 0], ["Sr", "4b", 0, 0.3631, 0.25], ["Sr", "4b", 0, 0.6355, 0.25], ["Sr", "8c", 0.1375, 0.1305, 0.4282], ["B", "4a", 0.627, 0, 0], ["B", "8c", 0.1947, 0.2113, 0.0278], ["O", "4a", 0.4887, 0, 0], ["O", "8c", 0.1174, 0.1469, 0.1166], ["O", "8c", 0.1429, 0.2988, 0.986], ["O", "8c", 0.1738, 0.3112, 0.4856], ["O", "8c", 0.1918, 0.498, 0.8399], ["Br", "4b", 0, 0.9378, 0.25]], "relaxed_in": "r²SCAN", "starting_structure": "a calculated one from the Materials Project"}, "ground_state": {"method": "r²SCAN", "program": "dft", "energy_above_hull_meV_per_atom": 10, "band_gap_eV": 4.62, "magnetic_order": "none"}, "notes_on_the_results": {"notes": ["Spin–orbit coupling doesn't change the gap in r²SCAN on this structure, and so is taken not to change HSE06's."], "on_the_method": {"known_error": "In our tests on crystals other than halides to which it gave 4 to 6 eV, HSE06 missed 14 measured band gaps by 0.4 eV on average, nearly always too narrow, and 28 edges of absorption by as much, either way."}}, "run_times": {"this_property": ["HSE06 single point with band energies (36 atoms, 3×3×3 k-mesh, bands at 6 k-points): 1.9 min on 16 vCPUs (AMD EPYC).", "r²SCAN+SOC single point with band energies (36 atoms, 3×3×3 k-mesh, with a search for the band edges over many further k-points): 3.1 min on 16 vCPUs (AMD EPYC).", "Together these used 79 vCPU-minutes.", "Of these, the runs added for a study of the band edges with spin–orbit coupling (methods run: r²SCAN+SOC) used 49 vCPU-minutes.", "A calculation may also rest on runs that weren't added for it."]}}